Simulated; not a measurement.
{"formula": "GdIrGe2", "space_group": "Immm", "property": "Mössbauer parameters", "of": {"nucleus": "193Ir"}, "method": {"name": "r²SCAN", "program": "dft", "known_error": "These runs use the DFT code's usual PAW data, as the ground state did."}, "notes": ["The hyperfine field rests on the calculated magnetic order, leaves out its orbital and dipolar parts, which can be as large, and isn't given as a value. It has hardly been tested at this nucleus, and may be several times off.", "Spin–orbit coupling is left out, which can move the gradients at and beside Gd and Ir. In our tests it moved some heavy elements' by next to nothing, and Bi's in Bi₂Se₃ by over half.", "The gradients are those of the magnetic state, whose order, uneven filling of the orbitals or slight distortion can give a site a gradient or an asymmetry that the structure's symmetry forbids.", "Where the asymmetry is near 1, the signs and Vzz's axis say little.", "A range runs over a site's atoms, which the magnetic state makes differ.", "The remaining notes are on the crystal's structure and ground state.", "r²SCAN can choose the wrong magnetic order in a metal."], "caution": "The crystal's structure or ground state is in some doubt; see the notes after the results.", "structure": {"cell": {"a": 4.301, "b": 8.872, "c": 16.082}, "sites": [["Gd", "4g", 0, 0.2395, 0], ["Gd", "4i", 0, 0, 0.2062], ["Ir", "8l", 0, 0.2481, 0.3542], ["Ge", "4i", 0, 0, 0.4223], ["Ge", "4j", 0.5, 0, 0.077], ["Ge", "8l", 0, 0.3459, 0.2001]], "relaxed_in": "r²SCAN", "starting_structure": "a calculated one from the Open Quantum Materials Database"}, "values": {"sites": {"Ir": {"isomer_shift_mm_per_s": 0.17, "quadrupole_splitting_mm_per_s": -2.74, "Vzz_1e21_V_per_m2": -16.0, "asymmetry": {"from": 0.8, "to": 0.84}, "Vzz_axis": "towards a neighbouring Ge", "contact_hyperfine_field_T": null}}}, "ground_state": {"method": "r²SCAN", "program": "dft", "energy_above_hull_meV_per_atom": 0, "magnetic_order": "antiferromagnetic", "kind_of_order_is_decided_in_this_method": false}, "notes_on_the_results": {"notes": ["The parameters are for atoms at rest. Velocities are for the γ ray of 73 keV. The splitting has the sign of eQVzz, for the ground level's tabulated quadrupole moment Q of +751 mb (Stone, IAEA, INDC(NDS)-0833, 2021).", "At Ir the calculation gives a contact hyperfine field of size 5.2 to 11.2 T.", "By Löwdin's projections in the DFT code, Ir's d orbitals hold 8.08 electrons, and dxy + dx²−y² − (dxz + dyz)/2 − dz² is −0.02, with z along the axis of Vzz. These counts move charge from anions to cations, so they compare only between sites with like neighbours, and to about 0.03 electron. A positive imbalance makes Vzz more positive, but uneven p orbitals, which aren't counted, often outweigh it.", "The isomer shift is against Ir metal, from the density at the nucleus by a straight line that is fitted to the measured shifts of 7 sites. So few sites make the known error itself unsure, and five of them are complex ions, which we calculated in salts of our own choice.", "The remaining notes are on the crystal's structure and ground state.", "The magnetic order is undecided, since the lowest states are too close to rank with confidence."]}, "run_times": {"this_property": ["r²SCAN single point with electric field gradients (16 atoms, 640 k-points, spin-polarised): 12 min on 16 vCPUs (Intel Xeon).", "r²SCAN single point with electric field gradients on a coarser k-mesh as a check (16 atoms, 288 k-points, spin-polarised): 4.3 min on 16 vCPUs (Intel Xeon).", "r²SCAN single point (16 atoms, 288 k-points, spin-polarised): 2.9 min on 16 vCPUs (AMD EPYC).", "Together these used 5.0 vCPU-hours."]}}